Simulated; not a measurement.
{"formula": "Ge2OF4", "space_group": "Cc", "property": "orbital make-up of the electronic states", "method": {"name": "r²SCAN+rVV10, with Löwdin's projections of the states", "program": "our DFT code", "known_error": "In our tests on 61 crystals, our DFT code and VASP agreed within 0.05 eV on a centre and 1 point on a share nine times in ten, but another choice of orbitals often changes a share by 10 to 60% of itself, and typically moves a centre by 0.1 eV, or by 0.3 for an early metal's d and 0.7 for a metal's p."}, "notes": ["Our DFT code projects the states on free atoms' orbitals, made orthogonal by Löwdin's method, and our own script averages over energy, so counts and shares are approximate.", "A shell's centre is the mean energy of the middle 80% of its filled states, over all its element's atoms, and its marks are the means around their 10% and 90% points. Its count includes its share of the bonds, so a formally empty shell has one too.", "What a shell has below the lowest energy that is counted, as in the 2s bands of N, O and F, is left out, so its count can be short.", "Energies are from the valence-band top, and states are counted down to −12 eV, or −17 for Ge 4s. A shell may have gaps between its marks, so its centre is a mean and needn't be a level. Weight in a distant band can pull a mark far out, and the centre too.", "The shares of the highest filled and the lowest empty state are means over any states that are degenerate with them. Those within 0.3 eV can differ, since a flatter band nearby can outweigh that state.", "The rest of the states lies in shells that aren't named, such as most elements' outer s, or in no orbital, as between the atoms.", "The remaining notes are on the crystal's structure and ground state.", "The gap of a halide in r²SCAN+rVV10 is typically 25 to 35% too narrow, by our tests."], "caution": "The crystal's structure or ground state is in some doubt; see the notes after the results.", "structure": {"cell": {"a": 5.458, "b": 18.703, "c": 5.25, "beta": 121.46}, "sites": [["Ge", "4a", 0, 0.0539, 0], ["Ge", "4a", 0.0361, 0.335, 0.6985], ["O", "4a", 0.249, 0.1264, 0.1844], ["F", "4a", 0.0463, 0.3283, 0.3803], ["F", "4a", 0.1176, 0.253, 0.8659], ["F", "4a", 0.2304, 0.0105, 0.8584], ["F", "4a", 0.3431, 0.3844, 0.9287]], "relaxed_in": "r²SCAN+rVV10", "starting_structure": "a calculated one from the Alexandria database"}, "values": {"filled_shells": {"Ge 4s": {"electrons_per_atom": 1.1, "centre_eV": -4.69, "lower_mark_eV": -8.8, "upper_mark_eV": -0.1}, "Ge 4p": {"electrons_per_atom": 0.9, "centre_eV": -3.88, "lower_mark_eV": -6.2, "upper_mark_eV": -0.2}, "O 2p": {"electrons_per_atom": 5.0, "centre_eV": -2.7, "lower_mark_eV": -7.2, "upper_mark_eV": -1.4}, "F 2p": {"electrons_per_atom": 5.5, "centre_eV": -4.15, "lower_mark_eV": -6.4, "upper_mark_eV": -2.9}}, "shares_within_0.3_eV_of_the_valence_band_top_percent": {"Ge 4s": 44, "Ge 4p": 23, "F 2p": 19, "O 2p": 13, "the rest": 2}, "shares_within_0.3_eV_of_the_conduction_band_bottom_percent": {"Ge 4s": 39, "Ge 4p": 29, "F 2p": 15, "O 2p": 5, "the rest": 13}, "shares_of_the_highest_filled_state_percent": {"Ge 4s": 47, "Ge 4p": 24, "O 2p": 15, "F 2p": 12, "the rest": 1}, "shares_of_the_lowest_empty_state_percent": {"Ge 4s": 41, "Ge 4p": 28, "F 2p": 14, "O 2p": 5, "the rest": 13}}, "ground_state": {"method": "r²SCAN+rVV10", "program": "our DFT code", "energy_above_hull_meV_per_atom": 121, "magnetic_order": "none"}, "notes_on_the_results": {"notes": ["The remaining notes are on the crystal's structure and ground state.", "The crystal's relaxation moved far from the starting structure."]}, "run_times": {"this_property": ["Our DFT code, r²SCAN+rVV10 single point with density of states (14 atoms, 6×6×6 k-mesh, 12×12×12 k-mesh for the density of states): 76 s on 16 vCPUs (AMD EPYC)."]}}